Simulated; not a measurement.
{"film": "amorphous In–Ga–Zn oxide (In:Ga:Zn = 1:4:1)", "defect": "an oxygen vacancy", "method": "Plane-wave PAW DFT in VASP 6.6.1, with the potentials In_d, Ga_d_GW, Zn, O and H, at 450 eV, in a periodic amorphous cell of about 72 metal atoms, made self-consistent at the one k-point (¼, ¼, ¼). Each run begins with a rough one in PBEsol, which in a charged cell gives a BRMIX warning, as it starts from neutral atoms. Every run is a single point at a structure that r²SCAN relaxed in our DFT code, in a cell that a learned potential had quenched. A defect's structure is a minimum from a search about one site. It needn't be the lowest there, nor its charge the stable one. The cell has one defect for about 100 O, and a uniform background cancels any charge. Its O are matched to the perfect film's by the least movement, which also names any vacant site, and a distance from the defect is from the nearest of that site and its H. r²SCAN and LAK are meta-GGAs, and HSE06 is a screened hybrid. A hyperfine coupling, as ESR or ENDOR sees it, is between the cell's one unpaired electron and a nucleus, with the atoms at rest, scalar relativity and no spin–orbit coupling. It has an isotropic (Fermi contact) part and a dipolar one, and its principal values include both. The core's polarisation is included for O, and left out for the metals. The nuclear g-factors are 5.586 for ¹H, −0.758 for ¹⁷O, 1.231 for ¹¹⁵In, 1.344 for ⁶⁹Ga and 0.350 for ⁶⁷Zn, from PySCF's table. An atom's spin is that within its own sphere, so the atoms' spins add up to less than one, and H's small sphere holds only about 37% of a neutral H atom's. The spread is the share of the atoms over which the spin lies, by the participation ratio of their spins' sizes. The pattern's standard deviation is that in field of all the ESR lines together, resolved splittings included, from the couplings of all the cell's In, Ga and H, taken as those isotopes, over all directions, at a g of 2 and in a much greater field. It isn't one line's width, and where one nucleus gives most of it, ESR may see separate lines. In, Ga and Zn count as bonded to O within 2.65, 2.35 and 2.5 Å, and to H within 2.45, 2.2 and 2.25, and H to O within 1.3.", "film's_making": "The film is modelled by 8 cubic, periodic and stoichiometric cells of 174 atoms, with no surface and no hydrogen of their own. A learned potential cooled each from a melt, at 10 K/ps from 1,900 to 700 K, at no pressure. r²SCAN relaxed the cells to zero pressure, though a cube keeps a shear stress of about 1 GPa, and aged them: it put a vacancy (neutral, and +2) or a proton at each O, or a hydride beside each metal atom, relaxed, undid that and relaxed again, and kept any form that was over 0.04 eV lower with no O–O or metal–metal bond. A wider search can still find lower ones. A sputtered or ALD film isn't made so, and its structure may differ.", "known_errors": "Such a form is almost never the stable one, and many sites have none. Of about 2,100, 99% lay over the mean of the two neighbouring charges in HSE06, and a neutral H atom by 1.7 to 3.2 eV. In eight small radicals in r²SCAN, each element's largest principal values were on average within 3% of those of PySCF with all electrons. In another, whose spin lies in a p orbital of O, r²SCAN's isotropic part there was 50% too large, and HSE06's 4%. At a Zn with spin in its d shell, the core's term that is left out can exceed the isotropic coupling. In six defects' cells in r²SCAN, four k-points moved the largest isotropic coupling by at most 3%, though in three the gap closed, so a larger cell, which wasn't tried, might not hold the electron so. LAK's and HSE06's values are at r²SCAN's structure, and would differ at their own. No second code has repeated a film.", "lab_check": "Against the largest principal values at ten nuclei, of interstitial Zn in ZnSe, H in CaF₂, muonium in MgO and the radicals ZnH, GaO and InO, HSE06's median miss was 5%, with eight within 30%, which passes our bars of 15% and three quarters. r²SCAN's was 5%, and LAK's 6%. But the only Ga and In among them, in GaO and InO, were 46 and 68% too small in HSE06, 30 and 44% in r²SCAN, and 10 and 12% in LAK. We found no measured coupling of a vacancy, or in a film.", "series": "Hyperfine couplings: oxygen vacancies in amorphous In–Ga–Zn oxide (In:Ga:Zn = 1:4:1)", "cell": {"name": "cell 8, site 169", "atoms_with_no_defect": "In12 Ga48 Zn12 O102", "side_Å": 12.8, "film's_density_g/cm³": 5.53}, "charge": "+1", "metals_about_the_vacant_site_in_the_perfect_film": "InGa2Zn", "atoms_within_4_Å_of_the_defect_or_described_below,_by_their_numbers_in_this_cell,_xyz_in_Å": "the vacant site: 0.00 0.00 0.00; Ga 58: -1.45 -0.17 -1.09; In 5: -1.18 -1.29 1.51; Zn 62: 2.52 -1.01 -0.37; Ga 36: 0.47 2.74 0.36; O 97: -1.36 -2.07 -1.40; O 83: -2.79 -0.49 0.33; O 149: 0.60 2.45 -1.51; O 171: -1.99 1.69 -1.35; O 95: -1.07 2.43 1.31; O 124: 1.78 2.00 1.40; O 165: 2.72 0.80 -1.06; O 85: 0.34 -2.88 0.94; O 155: 0.41 -1.05 2.90; Zn 71: 1.57 0.55 2.68; O 92: 2.65 -0.97 1.54; O 125: 1.75 -2.16 -1.62; O 127: -1.34 0.13 -3.11; Ga 39: -0.67 1.89 -2.82; O 104: -2.15 0.19 2.90; In 9: 0.18 -3.54 -1.06; Ga 22: 1.69 -2.46 2.28; Ga 45: 3.30 1.81 0.36; Ga 51: 2.25 1.80 -2.59; Ga 29: -2.38 -2.88 -2.74; In 1: -4.15 0.22 2.16", "about_this_form": ["A wider search in r²SCAN has since found a lower form at this site and charge."], "electrons": "one more than O²⁻, OH⁻, H⁻ and H₂ need", "spin's_spread": {"r²SCAN": 0.042, "LAK": 0.042, "HSE06": 0.037}, "atom_with_the_most_spin_in_its_sphere": {"r²SCAN": "Ga 58", "LAK": "Ga 58", "HSE06": "Ga 58"}, "nuclei,_which_are_any_H_and_the_atoms_with_the_most_spin_or_contact_density": [{"nucleus": "⁶⁹Ga of atom 58", "neighbours": "O at 1.93, 1.96, 1.98 and 2.04 Å; nearest metal Ga at 2.81 Å", "from_the_defect_Å": 1.82, "in_the_perfect_film": "O at 1.88, 1.92, 1.95, 1.97 and 1.99 Å; nearest metal Ga at 2.79 Å", "moved_from_there_Å": 0.06, "spin_in_s,_p_and_d": {"r²SCAN": "0.093 0.088 0.011", "LAK": "0.094 0.088 0.010", "HSE06": "0.095 0.088 0.013"}, "isotropic_coupling_MHz": {"r²SCAN": 1806, "LAK": 1852, "HSE06": 1832}, "principal_values_MHz": {"r²SCAN": [1746, 1749, 1922], "LAK": [1789, 1790, 1978], "HSE06": [1771, 1773, 1950]}}, {"nucleus": "¹⁷O of atom 83", "neighbours_(and_how_many_O_each_metal_has)": "Ga at 1.89 Å (4 O), Ga at 1.98 Å (4 O), In at 2.15 Å (5 O), In at 2.39 Å (6 O)", "from_the_defect_Å": 2.85, "in_the_perfect_film": "Ga at 1.87 Å (4 O), Ga at 1.95 Å (5 O), In at 2.14 Å (6 O), In at 2.50 Å (6 O)", "moved_from_there_Å": 0.08, "spin_in_s,_p_and_d": {"r²SCAN": "0.010 0.064 0.000", "LAK": "0.010 0.066 0.000", "HSE06": "0.011 0.065 0.000"}, "isotropic_coupling_MHz": {"r²SCAN": -92, "LAK": -91, "HSE06": -97}, "principal_values_MHz": {"r²SCAN": [-79, -79, -118], "LAK": [-79, -79, -116], "HSE06": [-83, -83, -124]}}, {"nucleus": "¹¹⁵In of atom 5", "neighbours": "O at 2.08, 2.13, 2.15, 2.25 and 2.27 Å; nearest metal Ga at 2.85 Å", "from_the_defect_Å": 2.31, "in_the_perfect_film": "O at 2.11, 2.12, 2.14, 2.25, 2.27 and 2.28 Å; nearest metal Ga at 2.90 Å", "moved_from_there_Å": 0.06, "spin_in_s,_p_and_d": {"r²SCAN": "0.033 0.026 0.010", "LAK": "0.032 0.028 0.009", "HSE06": "0.038 0.028 0.010"}, "isotropic_coupling_MHz": {"r²SCAN": 999, "LAK": 907, "HSE06": 1069}, "principal_values_MHz": {"r²SCAN": [964, 968, 1067], "LAK": [869, 872, 980], "HSE06": [1030, 1034, 1143]}}, {"nucleus": "¹⁷O of atom 97", "neighbours_(and_how_many_O_each_metal_has)": "Ga at 1.87 Å (5 O), Ga at 1.93 Å (4 O), In at 2.15 Å (6 O)", "from_the_defect_Å": 2.85, "in_the_perfect_film": "Ga at 1.85 Å (5 O), Ga at 1.92 Å (5 O), In at 2.16 Å (6 O)", "moved_from_there_Å": 0.02, "spin_in_s,_p_and_d": {"r²SCAN": "0.008 0.042 0.000", "LAK": "0.008 0.045 0.000", "HSE06": "0.009 0.041 0.000"}, "isotropic_coupling_MHz": {"r²SCAN": -75.1, "LAK": -76.5, "HSE06": -76.4}, "principal_values_MHz": {"r²SCAN": [-66.1, -66.8, -92.3], "LAK": [-67.6, -68.2, -93.8], "HSE06": [-67.3, -68.3, -93.7]}}, {"nucleus": "⁶⁹Ga of atom 29", "neighbours": "O at 1.85, 1.87, 1.89, 2.00 and 2.17 Å; nearest metal Ga at 2.92 Å", "from_the_defect_Å": 4.64, "in_the_perfect_film": "O at 1.84, 1.85, 1.88, 1.99 and 2.23 Å; nearest metal Ga at 2.92 Å", "moved_from_there_Å": 0.04, "spin_in_s,_p_and_d": {"r²SCAN": "0.007 0.005 0.001", "LAK": "0.007 0.005 0.001", "HSE06": "0.007 0.005 0.001"}, "isotropic_coupling_MHz": {"r²SCAN": 146, "LAK": 140, "HSE06": 131}, "principal_values_MHz": {"r²SCAN": [142, 142, 153], "LAK": [136, 136, 148], "HSE06": [127, 127, 138]}}, {"nucleus": "¹¹⁵In of atom 1", "neighbours": "O at 2.09, 2.14, 2.24, 2.25, 2.37 and 2.39 Å; nearest metal Ga at 3.14 Å", "from_the_defect_Å": 4.68, "in_the_perfect_film": "O at 2.10, 2.13, 2.21, 2.26, 2.37 and 2.50 Å; nearest metal Ga at 3.16 Å", "moved_from_there_Å": 0.06, "spin_in_s,_p_and_d": {"r²SCAN": "0.003 0.000 0.000", "LAK": "0.003 0.000 0.000", "HSE06": "0.003 0.000 0.000"}, "isotropic_coupling_MHz": {"r²SCAN": 94.6, "LAK": 70.5, "HSE06": 79.7}, "principal_values_MHz": {"r²SCAN": [93.8, 94.0, 95.9], "LAK": [69.7, 69.9, 71.8], "HSE06": [78.9, 79.0, 81.2]}}], "ESR_pattern's_standard_deviation_mT": {"whole": {"r²SCAN": 126.2, "LAK": 119.5, "HSE06": 132.5}, "without_the_nucleus_that_adds_most": {"r²SCAN": 73.5, "LAK": 74.8, "HSE06": 74.1}}, "run_times": ["r²SCAN single point with spin, and hyperfine couplings, in VASP (173 atoms): 1,561 s on 16 vCPUs (Intel Xeon).", "LAK single point with spin, and hyperfine couplings, in VASP (173 atoms): 1,758 s on 16 vCPUs (Intel Xeon).", "HSE06 single point with spin, and hyperfine couplings, in VASP (173 atoms): 4,610 s on 32 vCPUs (AMD EPYC)."]}